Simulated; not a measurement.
{"formula": "Ta2Rh2GaSb", "space_group": "I-42d", "property": "relaxed structure and formation energy", "method": {"name": "r²SCAN", "program": "dft", "known_error": "On alloys and other crystals with few anions or none in our tests, it missed measured formation enthalpies by 0.05 eV per atom and volumes by 1.5% on average. Its competing phases and elements may have used one too. Put on one zero, their energies agreed within 0.13 meV per atom in nine of ten, but about one magnetic run in fifty ended in another state."}, "notes": ["A learned potential took the relaxation's first steps, and DFT finished it. No distortion of lower symmetry was looked for, except any that an order of spins or orbitals brings, so the crystal may be unstable against one.", "The values with spin–orbit coupling rest on a further run, with no atom moved. All the others leave it out.", "The hull is built from a list of measured and predicted phases of these elements, in the same method. Most of those were relaxed by a learned potential and then loosely by DFT, which in a few left the potential's cell as it was.", "In our tests the cohesive energies of 22 transition metals missed by 0.4 eV per atom on average, and a compound carries its elements' errors in proportion.", "Our list of phases has no other structure of this formula, so none was compared.", "In an intermetallic compound, boride, carbide or silicide of a transition metal, the gap in r²SCAN can be too wide as well as too narrow."], "structure": {"cell": {"a": 6.063, "c": 12.086}, "sites": [["Ta", "8c", 0, 0, 0.244], ["Rh", "8d", 0.2476, 0.25, 0.125], ["Ga", "4a", 0, 0, 0], ["Sb", "4b", 0, 0, 0.5]], "relaxed_in": "r²SCAN", "before_relaxation": {"source": "a calculated one from the Open Quantum Materials Database", "space_group": "I-42d", "cell": {"a": 6.101, "c": 12.167}, "sites": [["Ta", "8c", 0, 0, 0.2442], ["Rh", "8d", 0.2481, 0.25, 0.125], ["Ga", "4a", 0, 0, 0], ["Sb", "4b", 0, 0, 0.5]]}}, "values": {"formation_energy_eV_per_atom": -0.559, "energy_above_hull_meV_per_atom": 21, "cohesive_energy_eV_per_atom": 5.92, "band_gap_eV": 0.92, "gap_is_direct": true, "least_direct_gap_eV": 0.92, "density_g_per_cm3": 11.35, "volume_Å3_per_atom": 18.51, "magnetic_order": "none", "formation_energy_with_spin_orbit_eV_per_atom": -0.556, "band_gap_with_spin_orbit_eV": 0.88, "least_direct_gap_with_spin_orbit_eV": 0.88, "dimensions_of_bonding": 3, "is_polar": false, "nearest_neighbours_Å": {"Ta–Rh": 2.57, "Rh–Ga": 2.61, "Rh–Sb": 2.63}, "neighbours": {"Ta": "4 Rh (2 at 2.57 and 2 at 2.67 Å), 3 Ga (1 at 2.95 and 2 at 3.03 Å) and 3 Sb (2 at 3.03 and 1 at 3.09 Å)", "Rh": "4 Ta (2 at 2.57 and 2 at 2.67 Å), 2 Ga at 2.61 Å and 2 Sb at 2.63 Å", "Ga": "4 Rh at 2.61 Å and 6 Ta (2 at 2.95 and 4 at 3.03 Å)", "Sb": "4 Rh at 2.63 Å and 6 Ta (4 at 3.03 and 2 at 3.09 Å)"}, "lowest_mixture_of_other_formulas": [{"formula": "Ta4Rh5Sb5", "space_group": "I-4", "share_of_atoms": 0.467, "formation_energy_eV_per_atom": -0.575, "structure_is_from": "OQMD"}, {"formula": "Rh2TaGa", "space_group": "I4/mmm", "share_of_atoms": 0.32, "formation_energy_eV_per_atom": -0.717, "structure_is_from": "OQMD"}, {"formula": "Ta3Ga2", "space_group": "P4/mbm", "share_of_atoms": 0.2, "formation_energy_eV_per_atom": -0.364, "structure_is_from": "the Materials Project"}, {"formula": "RhGa", "space_group": "Pm-3m", "share_of_atoms": 0.013, "formation_energy_eV_per_atom": -0.727, "structure_is_from": "the Materials Project"}], "energy_above_that_mixture_meV_per_atom": 21}, "notes_on_the_results": {"notes": ["The formation energy is relative to bcc Ta, fcc Rh, α-Ga and rhombohedral Sb.", "No moments survive from a start with parallel spins.", "The band gap is direct, at Γ."]}, "run_times": {"relaxation_and_ground_state": ["The learned potential PET-MAD, first guess at the structure, which DFT may not use (12 atoms): 14 s on 4 vCPUs (AMD EPYC).", "r²SCAN single point, 4 runs (12 atoms): from 12 s (75 k-points) to 25 s (6×6×6 k-mesh) on 4 vCPUs (AMD EPYC), summing to 82 s.", "r²SCAN relaxation (12 atoms, 75 k-points, 6 steps): 22 s on 4 vCPUs (AMD EPYC).", "r²SCAN single point with band energies, 2 runs (12 atoms, 5×5×5 k-mesh): 16 s (bands at 3 k-points) and 36 s (bands at 70 k-points) on 4 vCPUs (AMD EPYC).", "r²SCAN+SOC single point with band energies (12 atoms, 75 k-points, bands at 7 k-points): 15 s on 16 vCPUs (AMD EPYC).", "Together these used 15 vCPU-minutes."]}}